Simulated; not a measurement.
{"formula": "Sr5LaIn6", "space_group": "Cmmm", "property": "orbital make-up of the electronic states", "method": {"name": "r²SCAN, with Löwdin's projections of the states", "program": "our DFT code", "known_error": "In our tests on 61 crystals, our DFT code and VASP agreed within 0.05 eV on a centre and 1 point on a share nine times in ten, but another choice of orbitals often changes a share by 10 to 60% of itself, and typically moves a centre by 0.1 eV, or by 0.3 for an early metal's d and 0.7 for a metal's p."}, "notes": ["Our DFT code projects the states on free atoms' orbitals, made orthogonal by Löwdin's method, and our own script averages over energy, so counts and shares are approximate.", "A shell's centre is the mean energy of the middle 80% of its filled states, over all its element's atoms, and its marks are the means around their 10% and 90% points. Its count includes its share of the bonds, so a formally empty shell has one too.", "Energies are from the Fermi level, and states are counted down to −12 eV, or −17 for La 5d, In 5s and In 5p. A shell may have gaps between its marks, so its centre is a mean and needn't be a level. Weight in a distant band can pull a mark far out, and the centre too.", "Densities of states are of both spins, and are converged to about 5%, except beside narrow peaks and in dips. Those at the Fermi level are averaged over about 0.1 eV, so beside a steep edge they take in its tail.", "The rest of the states lies in shells that aren't named, such as most elements' outer s, or in no orbital, as between the atoms. Most metals' empty p shells aren't projected on, so their neighbours' counts and shares take in part of that weight.", "The empty d shell of Sr is projected on for the shares, and not for the counts.", "The d shells of Sr and La are wide enough to take in part of the neighbours' states, so their weight in the filled states and at the Fermi level can be too high.", "The f shell of La is empty in the free atom, so its count is mixed in from other states, and its weight in the filled states and at the Fermi level depends much on the projection.", "These states are calculated without spin–orbit coupling, which would split In 5p."], "values": {"filled_shells": {"La 5d": {"electrons_per_atom": 2.2, "centre_eV": -1.89, "lower_mark_eV": -5.2, "upper_mark_eV": -0.3}, "La 4f": {"electrons_per_atom": 0.1, "centre_eV": -0.86, "lower_mark_eV": -3.1, "upper_mark_eV": -0.1}, "In 5s": {"electrons_per_atom": 1.5, "centre_eV": -5.21, "lower_mark_eV": -6.2, "upper_mark_eV": -3.0}, "In 5p": {"electrons_per_atom": 2.5, "centre_eV": -1.27, "lower_mark_eV": -3.4, "upper_mark_eV": -0.3}}, "states_at_the_fermi_level_per_eV_per_atom": 0.54, "mean_states_per_eV_per_atom_in_ranges_from_the_fermi_level": {"−1.5 to 0 eV": 0.72, "−0.3 to 0 eV": 0.58, "0 to 0.3 eV": 0.48, "0 to 1.5 eV": 0.64}, "shares_at_the_fermi_level_percent": {"In 5p": 49, "Sr 4d": 29, "La 5d": 12, "In 5s": 4, "La 4f": 2, "the rest": 4}, "states_at_the_fermi_level_per_eV_per_atom_of_its_element": {"Sr 4d": 0.37, "La 5d": 0.77, "La 4f": 0.1, "In 5s": 0.046, "In 5p": 0.53}}, "structure": {"cell": {"a": 5.734, "b": 17.199, "c": 8.021}, "sites": [["Sr", "2a", 0, 0, 0], ["Sr", "4i", 0, 0.3322, 0], ["Sr", "4j", 0, 0.3301, 0.5], ["La", "2d", 0, 0, 0.5], ["In", "4l", 0, 0.5, 0.2572], ["In", "8n", 0, 0.1627, 0.2543]], "relaxed_in": "r²SCAN", "starting_structure": "a calculated one from the Alexandria database"}, "ground_state": {"method": "r²SCAN", "program": "our DFT code", "energy_above_hull_meV_per_atom": 26, "magnetic_order": "none"}, "notes_on_the_results": {"notes": ["Within 1.5 eV of the Fermi level the density of states, per eV and atom and averaged over about 0.1 eV, is highest (1.36) at the upper end of that range. Within 1.5 eV of the Fermi level it is lowest (0.45) at +0.30 eV."]}, "run_times": {"this_property": ["Our DFT code, r²SCAN single point with density of states, 2 runs (12 atoms, 245 k-points, 1,152-point k-mesh for the density of states): 56 to 57 s each on 16 vCPUs (AMD EPYC).", "Of these, the runs added for the analysis of the shells (methods run: r²SCAN) used 15 vCPU-minutes.", "Of these, the runs added for the analysis of the Fermi level (methods run: r²SCAN) used 15 vCPU-minutes.", "A calculation may also rest on runs that weren't added for it."]}}